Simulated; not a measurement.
{"formula": "K3Ce2EuO6", "space_group": "C2/m", "property": "magnetic ground state among collinear orders", "method": {"name": "r²SCAN+U (U = 1 eV on Ce)", "program": "dft", "known_error": "On oxides and halides of Ce and uranium we have tested it on only two measured magnets, which are too few to give its error."}, "notes": ["The moments are spins alone, and a site's is that within a sphere whose radius is about 0.4 of its atom's shortest bond.", "A label such as O1 counts that element's sites, in the structure's order.", "The polarisation is averaged over about 0.1 eV.", "Eu's filled 4f levels lie too high, and can add states of one spin at the Fermi level, so the polarisation may be far too large.", "r²SCAN puts Eu's filled 4f levels too high, which narrows the gap of a compound of divalent Eu or closes it, and its volume can be 5% too small. It also binds trivalent Eu too weakly, by about 0.6 eV for each Eu atom beyond its usual error, in our test against measurement.", "The electrons with a U may settle in several states, and this is the lowest that a search found in this cell. The moment on Ce is the spin alone, without the orbital moment, which opposes the spin and is usually larger."], "caution": "Some of these results are doubtful; see the notes after them.", "structure": {"cell": {"a": 6.269, "b": 10.858, "c": 6.547, "beta": 108.62}, "sites": [["K", "2a", 0, 0, 0], ["K", "4g", 0, 0.335, 0], ["Ce", "4h", 0, 0.1668, 0.5], ["Eu", "2d", 0, 0.5, 0.5], ["O", "4i", 0.223, 0, 0.6913], ["O", "8j", 0.2342, 0.3296, 0.6912]], "relaxed_in": "r²SCAN+U (U = 1 eV on Ce)", "starting_structure": "a guess, made by putting other elements into another crystal's structure, and relaxing or resizing it with learned potentials"}, "values": {"magnetic_order": "ferromagnetic", "kind_of_order_is_decided_in_this_method": false, "net_moment_μB_per_formula_unit": 8.0, "magnetisation_T": 0.44, "site_moments_μB": {"Ce": 0.71, "Eu": 6.36, "O1": -0.03, "O2": -0.03}, "spin_polarisation_at_fermi_level_percent": 100, "whole_band_gap_of_the_insulating_spin_eV": 4.57, "list_of_orders": [{"order": "parallel spins", "energy_meV_per_magnetic_atom": 0}, {"order": "spins opposed in none of the Ce–Eu pairs at 3.62 Å, none of the Eu–Eu pairs at 6.27 Å and all of the Ce–Ce pairs at 6.55 Å", "energy_meV_per_magnetic_atom": 0.2}, {"order": "spins opposed in half of the Ce–Eu pairs at 3.62 Å, none of the Eu–Eu pairs at 6.27 Å and none of the Ce–Ce pairs at 6.55 Å", "energy_meV_per_magnetic_atom": 1.8}, {"order": "Ce opposed to Eu (spins opposed in all of the Ce–Eu pairs at 3.62 Å, none of the Eu–Eu pairs at 6.27 Å and none of the Ce–Ce pairs at 6.55 Å)", "energy_meV_per_magnetic_atom": 3.5}]}, "ground_state": {"method": "r²SCAN+U", "program": "dft", "energy_above_hull_meV_per_atom": 0}, "notes_on_the_results": {"notes": ["By their coarse meshes of k-points, the list's energies can be several meV off.", "Its Eu has a moment of about 6 μB, which marks it as trivalent, or nearly so. The real trivalent ion has no moment in its ground state, since its orbital moment, which is left out here, cancels its spin. r²SCAN+U also puts its one empty majority-spin 4f level at or just above the Fermi level, which closes any real gap or makes it far too narrow.", "The magnetic order is undecided, since the lowest states are too close to rank with confidence. One of them has opposed spins and no net moment, and the values are for another.", "This is the lowest state found from 15 collinear starts. The list's distances and energies, per Ce or Eu atom, are from rougher runs with fewer k-points, on the structure relaxed from parallel spins. With the full k-points, and relaxed only where that promised a gain, the best other state lies 0.2 meV per Ce or Eu atom higher. The list leaves out further states, from +1.8 up.", "The ground state's Fermi level lies less than 0.1 eV below a gap of about 1.4 eV, with 1 hole between them for every 12 atoms. It is a half-metal, with its gap in the minority spin.", "The crystal comes out as a metal with its U, which suits insulators: a U favours moments, and an order of charges or orbitals that would open a gap can be missed."]}}